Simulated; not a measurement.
{"formula": "Ni2HfGa", "space_group": "Fm-3m", "property": "relaxed structure and ground state", "method": {"name": "PBEsol", "program": "VASP 6.6.1", "in_general": "The crystal is relaxed with density functional theory in VASP, a plane-wave PAW code, using PBEsol, a GGA functional, with spin. DFT starts from a learned potential's guess (PET-MAD or PET-OMat) where that lies near the starting structure, and from the starting structure too where the guess goes far. A few collinear magnetic orders are tried wherever a moment survives, and the relaxation keeps the starting symmetry unless such an order lowers it. All this is at 0 K, for perfectly ordered crystals, without zero-point energy, spin–orbit coupling, a Hubbard U or long-range dispersion forces. VASP gives the energies, forces and stresses, and our own optimiser moves the atoms and the cell, with the stress corrected for the finite cutoff."}, "values": {"volume_Å3_per_atom": 13.5, "density_g_per_cm3": 11.24, "formation_energy_eV_per_atom": -0.587, "band_gap_eV": 0.0, "magnetic_order": "none"}, "structure": {"cell": {"a": 6.001}, "sites": [["Ni", "8c", 0.25, 0.25, 0.25], ["Hf", "4a", 0, 0, 0], ["Ga", "4b", 0.5, 0.5, 0.5]], "relaxed_in": "PBEsol", "starting_structure": "a measured one from the Crystallography Open Database", "before_relaxation": {"space_group": "Fm-3m", "cell": {"a": 6.045}, "sites": [["Ni", "8c", 0.25, 0.25, 0.25], ["Hf", "4a", 0, 0, 0], ["Ga", "4b", 0.5, 0.5, 0.5]]}}, "measured": ["Measured at an unlisted temperature: a = 6.045 Å (Materials Letters 1, 90, 1983; COD 1523077). The relaxed volume is 2.2% smaller."], "notes_on_the_results": {"notes": ["Relaxed Ni₂HfGa: space group Fm-3m, 4 atoms in the primitive cell, 13.50 Å³ per atom, 11.24 g/cm³", "Neighbours: Ni has 4 Ga at 2.60 Å, 4 Hf at 2.60 Å and 6 Ni at 3.00 Å. Hf has 8 Ni at 2.60 Å and 6 Ga at 3.00 Å. Ga has 8 Ni at 2.60 Å and 6 Hf at 3.00 Å.", "Formation energy: −0.587 eV per atom, from ferromagnetic fcc Ni (space group Fm-3m), hcp Hf (space group P6_3/mmc) and α-Ga (space group Cmce).", "Magnetism: no moments. No lower state came from starting with parallel spins.", "Band gap (PBEsol): none, so it is a metal. The density of states at the Fermi level, averaged over about 0.1 eV, is 0.71 per eV per atom."]}, "run_times": {"this_calculation": ["VASP, PBEsol single point, 3 runs (4 atoms, light settings): from 8 s (432 k-points) to 20 s (432 k-points, spin-polarised) on 16 vCPUs, summing to 45 s.", "The learned potential PET-OMat, finite-difference Hessian to precondition DFT's relaxation, 2 runs (4 atoms): 9 to 10 s each on 4 vCPUs (AMD EPYC).", "VASP, PBEsol relaxation, 2 runs (4 atoms, 3 steps): 42 s (7×7×7 k-mesh) and 87 s (2,000 k-points) on 16 vCPUs (AMD EPYC).", "VASP, PBEsol single point with band energies (4 atoms, 9×9×9 k-mesh, bands at 83 k-points): 25 s on 16 vCPUs (AMD EPYC).", "Together these used 54 vCPU-minutes."]}}